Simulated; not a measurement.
{"formula": "Ba3Sb2S7", "space_group": "C2/c", "property": "point defect", "of": {"defect": "N on S's site", "site": ["S", "8f", 0.0542, 0.2539, 0.1804]}, "method": {"name": "HSE06 supercell at one k-point, with the atoms held where r²SCAN+rVV10 left them after a search in PBEsol, and corrected for its size", "program": "VASP 6.6.1, with our DFT code for the band gap and the permittivities, and pydefect 0.10.1 for the correction"}, "notes": ["VASP then ran HSE06 on three of the defect's structures and on the perfect cell, with the atoms held. Those are the states that were stable in r²SCAN or might become so, and the hybrid hasn't tested any other charge. The valence-band top is the perfect cell's highest level, moved by r²SCAN's step from its k-point to the true top, and the gap of 2.8 eV is HSE06's by our DFT code. These values leave out spin–orbit coupling, which hardly changes the ground state's gap.", "The remaining notes are on the crystal's structure and ground state.", "The gap in r²SCAN+rVV10 is typically 20 to 30% too narrow, by our tests."], "caution": "Some of these results are doubtful; see the notes after them.", "structure": {"cell": {"a": 18.337, "b": 12.249, "c": 13.159, "beta": 110.14}, "sites": [["Ba", "8f", 0.0982, 0.0038, 0.1727], ["Ba", "8f", 0.1061, 0.4988, 0.1766], ["Ba", "8f", 0.131, 0.2551, 0.4428], ["Sb", "8f", 0.0836, 0.2769, 0.9079], ["Sb", "8f", 0.2304, 0.0283, 0.9897], ["S", "8f", 0.0523, 0.251, 0.6278], ["S", "8f", 0.0542, 0.2539, 0.1804], ["S", "8f", 0.0791, 0.4796, 0.9122], ["S", "8f", 0.0856, 0.0083, 0.9153], ["S", "8f", 0.1418, 0.2517, 0.1137], ["S", "8f", 0.2458, 0.1013, 0.6349], ["S", "8f", 0.2476, 0.1033, 0.362]], "relaxed_in": "r²SCAN+rVV10", "starting_structure": "a calculated one from the Materials Project"}, "values": {"host_band_gap_eV": 2.78, "stable_charges": [1, 0, -1], "transition_levels": [{"charges": "+1/0", "above_valence_band_eV": 0.89, "below_conduction_band_eV": 1.89}, {"charges": "0/-1", "above_valence_band_eV": 1.95, "below_conduction_band_eV": 0.83}]}, "ground_state": {"method": "r²SCAN+rVV10", "program": "our DFT code", "energy_above_hull_meV_per_atom": 0, "magnetic_order": "none"}, "notes_on_the_results": {"notes": ["Charges from +1 to −1 were calculated, in a supercell of 48 atoms whose images lie 11.0 Å apart. There, at one mean-value k-point, away from Γ, VASP relaxed twelve defect structures with PBEsol, and then, with r²SCAN+rVV10, the best at each charge that the defect held. A relaxation stops, often at its first step in the second functional, once it is predicted to gain under 4 meV more in the first or 8 meV in the second, and that gain is counted. One that runs out of steps may have up to 50 meV left. The size correction (after Kumagai and Oba) uses a static permittivity of 10.5 to 12.3 by axis. Of three sites it is on the one that is lowest at a charge of −1, by 0.28 and 0.51 eV in PBEsol. Its other charges were started only there, and on another site its levels may differ. Of the seven sites that S has, only three were calculated.", "As the Fermi level rises through the gap, the defect's charge goes from +1 to 0, then −1. (+1/0) lies 0.89 eV above the valence-band top and 1.89 eV below the conduction-band bottom. (0/−1) lies 1.95 eV above the valence-band top and 0.83 eV below the conduction-band bottom.", "Counting from the valence-band top, the study from r²SCAN+rVV10's energies, in the same gap, has (+1/0) at 0.87 eV; (0/−1) at 1.86 eV.", "At a charge of −1, it has 1 S at 1.66 Å, where S had 1 S at 2.08 Å. At a charge of 0, with one unpaired electron and 86% of the atoms' spin on one N and one S, it has 1 S at 1.54 Å, where S had 1 S at 2.08 Å (of which 1 S is now 3.41 Å away), and lies 2.4 Å off the site, and one S atom has moved 1.2 Å towards the defect's site. At a charge of +1, it has 1 S at 1.51 Å, where S had 1 S at 2.08 Å (of which 1 S is now 3.60 Å away), and lies 2.6 Å off the site, and one S atom has moved 1.4 Å towards the defect's site.", "At a charge of +1, HSE06 leaves a force of 0.7 eV/Å, net of any in the perfect cell, on an atom, so that state might gain up to some tenths of an eV by relaxing.", "At a charge of 0 and +1 it has moved so far that it is really an interstitial beside a vacancy. Only the nearest neighbours are listed, so longer bonds may be left out.", "HSE06 often makes so wide a gap too narrow, by a few tenths of an eV or, in the widest, by over 2 eV, so levels may lie further from one edge or both than is given, and one just inside the true gap may be missed."], "on_the_method": {"known_error": "Only two deep acceptors' levels were checked, which were 0.06 and 0.13 eV deeper than measured."}}, "run_times": {"this_property": ["Our DFT code, r²SCAN single point, 2 runs (48 atoms): 11 s (9 k-points) and 28 s (30 k-points) on 16 vCPUs (AMD EPYC).", "Our DFT code, r²SCAN single point with band energies, 3 runs (48 atoms, 9 k-points): from 45 s (bands at 37 k-points) to 59 s (bands at 34 k-points) on 16 vCPUs (AMD EPYC), summing to 2.5 min.", "Our DFT code, HSE06 single point with band energies (48 atoms, 4 k-points, bands at 3 k-points): 7.3 min on 32 vCPUs (AMD EPYC).", "Our DFT code, r²SCAN single point with band energies (48 atoms, 18 k-points, bands at 4 k-points): 16 s on 16 vCPUs (AMD EPYC).", "Our DFT code, r²SCAN DFPT Γ-point phonons, permittivity and Born charges with their ground state (48 atoms, 16 k-points, further k-points of its own for the field's response): 5.2 min on 16 vCPUs (AMD EPYC).", "pydefect, finite-size charge corrections, 13 runs: 2 to 3 s each on 4 vCPUs (AMD EPYC), summing to 28 s.", "Its runs, timed or not, include those on the perfect crystal, and the semilocal search for the defect's structures."]}}